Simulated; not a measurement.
{"step": "MoHCp2* → MoH(Cp)* + (Cp)*", "abbreviations": {"Cp": "cyclopentadienyl, C5H5"}, "face": "Mo(321)", "about": "Part of a network of reactions for the thermal atomic layer deposition of Mo on itself. The slab was cut from the crystal at rev-vdW-DF2's lattice (a = 3.149 Å), and is 8.2 Å thick, with its lowest 45% of atoms held. It has narrow (110) terraces, between close-packed steps. In rev-vdW-DF2's tests of this slab with Cl, CO and an adatom, a finer k-mesh than the energies' moved an energy of adsorption by up to 0.02 eV (0.9%), a wider cell (where the site was the same) by 0.010 eV (0.5%), and more held layers by 0.007 eV (0.4%), where the percentages are of those energies' mean size.", "method": "Plane-wave PAW DFT in our DFT code. rev-vdW-DF2 made the structures and vibrations, from starts that learned potentials proposed, and r²SCAN+rVV10, optB88-vdW and RPBE are single points on those structures. optB88-vdW is close kin to rev-vdW-DF2, so their agreement shows little, and RPBE has no dispersion, so it binds large fragments too weakly. A star marks what is adsorbed. Each fragment is alone in its cell on a clean face, where a film that grows is crowded and rough. Energies are electronic, with no zero-point energy unless they say so. The slab is Mo99, with its lowest 45 atoms held, in a cell of 1.67 nm² by 25 Å, with a dipole correction. Its k-mesh is 2×2 shifted for structures and 2×2 shifted for energies, which are extrapolated from a Gaussian smearing of 0.2 eV. Each energy had a search for lower electronic states. rev-vdW-DF2's also tested for a magnet, and the other methods have spin only where it found one. Wavenumbers are with the slab held still, so by the reduced mass the stretch of a bond to one of its atoms is too low, by up to about half where that atom is much the lighter. Reactants and products are each at their lowest found, and apart, from runs that aren't among those timed here. Atoms count as bonded within 1.22 times the sum of their covalent radii plus 0.1 Å, and hollows of different stacking aren't told apart.", "search": "The learned potential PET-MAD began 32 scans, and refined the lowest, which it also tried at 24 other places. Another learned potential climbed from 32 copies of the lowest tops. A second search began from a low pose of MoHCp2* that DFT had relaxed. DFT tried 5 of the lowest paths, and a lower one may exist. Moves between sites and conformers are taken to be faster than the step. One calculator jumped between all these structures, which is the likely cause of any warning on its trajectory's energy.", "known_errors": ["Against 15 barriers of small molecules on Ru, Rh, Ir and NiAl, derived from measurements (three are those of functionals that match molecular beams, one of them RPBE), the mean absolute error was 0.41 eV (46% of the mean size) in rev-vdW-DF2, 0.50 (55%) in r²SCAN+rVV10, 0.35 (39%) in optB88-vdW and 0.16 (18%) in RPBE. On average rev-vdW-DF2 put the 7 from the gas 0.56 eV (77%) too low, the 5 splittings on the surface 0.29 eV (31%) too low and the 3 recombinations 0.28 eV (22%) too high. In rev-vdW-DF2, 29 differences between them of over 0.2 eV (0.87 on average) were 58% off, and 86% had the right sign. So rev-vdW-DF2 missed our pass mark (0.2 eV and 25%, with differences under 50% off and 85% right in sign). RPBE met it. Trends between faces are barely tested. No measured case had a halogen, a precursor or a large ligand, or was on Mo or a silicide.", "In all 26 whole reactions that were checked against tabulated enthalpies (of metal halides, carbonyls and RuO₄), all four methods put the way from the gaseous precursor to the film too far uphill, by a mean 1.6 to 1.9 eV a molecule (47% to 57% of the mean size). Their spread doesn't show this error, and how it's shared among the steps is unknown.", "A random 162 steps were searched again on PET-MAD alone, about three times as hard and from another seed. In rev-vdW-DF2 its top was over 0.1 eV lower (about 14% of a typical barrier) in 24, and that much higher in 11. Only 10 of the lower ones were converged saddles that lead to the products, and those were at most 0.5 eV lower.", "As a test of the program alone, VASP made r²SCAN+rVV10 single points on the same structures for 1099 steps of smaller fragments without spin. Its barriers differed from our DFT code's by a mean 0.004 eV (0.6% of their mean size), and by at most 0.03."], "outcome": "The top is a saddle that was converged on DFT's forces, with a negative curvature along its mode. DFT relaxations from its two sides gave the structures before and after it. Those could stop at 0.05 eV/Å, so either may be a shelf and no true minimum.", "top_above_the_reactants_eV": {"rev-vdW-DF2": 0.21, "r²SCAN+rVV10": 0.22, "optB88-vdW": 0.19, "RPBE": 0.16, "range": "0.06 eV, 31% of their mean size (0.03 eV without RPBE)"}, "reaction_energy_eV": {"rev-vdW-DF2": -0.72, "r²SCAN+rVV10": -0.79, "optB88-vdW": -0.72, "RPBE": -0.89, "range": "0.17 eV, 22% of their mean size (0.07 eV without RPBE)", "signs": "agree"}, "rates": {"about": "By transition-state theory, at kT/h over the highest in free energy of the top and the two sides, with no tunnelling, diffusion or count of equivalent paths. Where two fragments meet, a constant is per site, and is to be multiplied by both coverages. The adsorbate's atoms vibrate harmonically on a rigid slab, with imaginary modes and those under 50 cm⁻¹ raised to that, which understates the entropy of what is loosely bound.", "°C": [200, 300, 400], "forward": {"rev-vdW-DF2_zero_point_change_to_the_top_eV": -0.01, "rev-vdW-DF2_prefactor_over_the_top_at_300_°C_per_s": "6.0e+12", "log10_rate_constant_per_s": {"rev-vdW-DF2": [10.6, 11.0, 11.3], "r²SCAN+rVV10": [10.6, 11.0, 11.3], "optB88-vdW": [10.9, 11.2, 11.5], "RPBE": [11.1, 11.4, 11.7], "range": [0.5, 0.4, 0.4], "range_without_RPBE": [0.3, 0.2, 0.2]}}, "backward": {"rev-vdW-DF2_zero_point_change_to_the_top_eV": -0.05, "rev-vdW-DF2_prefactor_over_the_top_at_300_°C_per_s": "6.3e+12", "log10_rate_constant_per_s": {"rev-vdW-DF2": [3.5, 5.1, 6.3], "r²SCAN+rVV10": [2.6, 4.4, 5.7], "optB88-vdW": [3.6, 5.3, 6.4], "RPBE": [2.1, 4.0, 5.4], "range": [1.5, 1.3, 1.0], "range_without_RPBE": [1.0, 0.9, 0.7]}}}, "in_rev-vdW-DF2": {"apart": {"MoHCp2*": "Mo to 6 Mo; C to 1 Mo (×6); C to 3 Mo (×2); H to 1 Mo (×2); H to 2 Mo", "MoH(Cp)*": "Mo to 6 Mo; C to 1 Mo (×2); C to 3 Mo (×2); H to 1 Mo (×3)", "(Cp)*": "C to 1 Mo (×4); C to 2 Mo"}, "along_the_path": {"before": {"eV_against_the_top_on_the_structures_mesh": -0.21, "parting_Mo1–C20_Å": 2.57, "bonded": "Mo to 6 Mo; C to 1 Mo (×6); C to 3 Mo (×2); H to 1 Mo (×2); H to 2 Mo"}, "top": {"eV_against_the_top_on_the_structures_mesh": 0.0, "parting_Mo1–C20_Å": 3.09, "bonded": "Mo to 6 Mo; C to 1 Mo (×6); C to 3 Mo (×2); H to 1 Mo (×2); H to 2 Mo"}, "after": {"eV_against_the_top_on_the_structures_mesh": -0.35, "parting_Mo1–C20_Å": 3.8, "bonded": "Mo to 6 Mo; C to 1 Mo (×5); C to 3 Mo (×3); H to 1 Mo (×2); C to 2 Mo; H to 2 Mo"}}, "at_the_top": {"bonds_to_the_slab_Å": {"Mo1–Mo(s)": [2.48, 2.69, 2.72, 2.89, 2.95, 3.09], "C2–Mo(s)": [2.23], "C6–Mo(s)": [2.32], "C8–Mo(s)": [2.34, 2.4, 2.49], "H9–Mo(s)": [2.08], "C10–Mo(s)": [2.34, 2.4, 2.44], "H11–Mo(s)": [2.12], "C12–Mo(s)": [2.63], "C14–Mo(s)": [2.28], "C18–Mo(s)": [2.45], "C20–Mo(s)": [2.3], "H22–Mo(s)": [1.94, 2.1]}, "own_bonds_Å": {"Mo1–C2": 2.5, "Mo1–C4": 2.15, "C2–C4": 1.46, "Mo1–C6": 2.52, "C4–C6": 1.46, "C6–C8": 1.51, "C8–H9": 1.14, "C2–C10": 1.52, "C8–C10": 1.54, "C12–C14": 1.43, "C14–C16": 1.44, "C16–C18": 1.44, "C12–C20": 1.45, "C18–C20": 1.44, "Mo1–H22": 1.94}, "bader_charge_e": -1.94, "bader_charges_e": {"Mo1": 0.51, "C2": -0.29, "C4": -0.22, "C6": -0.24, "C8": -0.39, "C10": -0.39, "C12": -0.14, "C14": -0.19, "C16": -0.13, "C18": -0.17, "C20": -0.2}, "work_function_eV": {"clean": 4.46, "with_it": 3.85}, "d_band_centre_of_the_bonded_atoms_when_clean_eV": -0.19, "largest_move_of_a_slab_atom_Å": 0.17, "wavenumbers_cm-1": "85i 49 101 123 132 153 172 179 187 230 248 269 290 294 377 513 540 562 565 633 647 662 674 689 696 711 770 772 773 812 822 831 836 840 913 939 941 961 976 988 1014 1022 1024 1043 1044 1085 1135 1191 1209 1222 1259 1269 1287 1305 1350 1374 2478 2525 2936 3014 3046 3076 3086 3099 3124 3132", "structure_Å": "Mo1 0.00 0.00 0.80; C2 -1.22 -1.91 1.86; H3 -0.78 -2.69 2.51; C4 -1.36 -0.56 2.38; H5 -1.13 -0.28 3.42; C6 -2.39 0.09 1.59; H7 -2.93 0.93 2.04; C8 -3.16 -0.93 0.79; H9 -4.24 -1.01 1.17; C10 -2.43 -2.27 1.01; H11 -3.13 -2.99 1.55; C12 3.28 -0.20 2.40; H13 3.06 0.84 2.64; C14 4.60 -0.76 2.32; H15 5.52 -0.29 2.64; C16 4.43 -2.17 2.08; H17 5.24 -2.91 2.07; C18 3.04 -2.50 2.18; H19 2.65 -3.50 2.33; C20 2.31 -1.27 2.42; H21 1.35 -1.21 2.93; H22 1.28 1.40 0.40; Mo(s) -0.37 -0.72 -1.54; Mo(s) 2.01 0.69 -1.44; Mo(s) -2.38 0.87 -0.59; Mo(s) -0.07 2.29 -0.66; Mo(s) -0.31 -2.83 0.03; Mo(s) 2.13 -1.50 0.13; Mo(s) -2.79 -2.06 -1.39; Mo(s) -4.86 -0.40 -0.73; Mo(s) -2.67 -4.38 0.02; Mo(s) 4.58 -0.18 0.11"}}, "notes": ["Whatever has over nine atoms other than H is in a wider cell than the rest. Each energy is taken against its own cell's clean slab."], "doubts": ["Some of these results are doubtful; see the notes after them."], "notes_on_the_results": {"doubts": ["MoHCp2* has a ring that lies on the slab, and holds its Mo by only one carbon, so it's well on the way to splitting."]}, "run_times": ["a search for a fragment's poses with the learned potential PET-MAD (121 atoms): 1,349 s on 16 vCPUs (AMD EPYC).", "a search for a step's saddles with the learned potential PET-MAD, 2 runs (121 atoms): 891 to 2,858 s each on 16 vCPUs (AMD EPYC).", "rev-vdW-DF2 search for a saddle and its ends in our DFT code, with the learned potential PET-MAD choosing the steps, 3 runs (121 atoms): 1,380 to 3,099 s each on 16 vCPUs (AMD EPYC, Intel Xeon).", "rev-vdW-DF2 relaxation of a slab in our DFT code (99 atoms): 82 s on 16 vCPUs (AMD EPYC).", "rev-vdW-DF2 single point on a slab in our DFT code, with a search for lower electronic states, 3 runs (99 to 121 atoms): 57 to 800 s each on 16 vCPUs (AMD EPYC).", "r²SCAN+rVV10 single point on a slab in our DFT code, with a search for lower electronic states, 2 runs (99 to 121 atoms): 197 to 472 s each on 16 vCPUs (AMD EPYC, Intel Xeon).", "optB88-vdW single point on a slab in our DFT code, with a search for lower electronic states, 2 runs (99 to 121 atoms): 90 to 171 s each on 16 vCPUs (AMD EPYC, Intel Xeon).", "RPBE single point on a slab in our DFT code, with a search for lower electronic states, 2 runs (99 to 121 atoms): 51 to 61 s each on 16 vCPUs (AMD EPYC).", "searches for saddles and their ends with a learned potential, and not DFT (121 atoms): 37 s on one shared H100.", "rev-vdW-DF2 force constants of an adsorbate by finite differences in our DFT code, 4 runs (121 atoms): 1,252 to 2,947 s each on 16 vCPUs (AMD EPYC, Intel Xeon)."]}